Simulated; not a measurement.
{"step": "NH2* + O* → NH* + OH*", "face": "Ru(10-15)", "about": "Part of a network of reactions for the thermal atomic layer deposition of Ru on itself. The slab was cut from the crystal at rev-vdW-DF2's lattice (a = 2.711, c = 4.276 Å), and is 7.2 Å thick, with its lowest 50% of atoms held. It has narrow (0001) terraces, between steps of both close-packed sorts. In rev-vdW-DF2's tests of this slab with Cl, CO and an adatom, a finer k-mesh than the energies' moved an energy of adsorption by up to 0.01 eV (0.6%), a wider cell (where the site was the same) by 0.01 eV (0.6%), and more held layers by 0.13 eV (7.0%), where the percentages are of those energies' mean size.", "method": "Plane-wave PAW DFT in our DFT code. rev-vdW-DF2 made the structures and vibrations, from starts that learned potentials proposed, and r²SCAN+rVV10, optB88-vdW and RPBE are single points on those structures. optB88-vdW is close kin to rev-vdW-DF2, so their agreement shows little, and RPBE has no dispersion, so it binds large fragments too weakly. A star marks what is adsorbed. Each fragment is alone in its cell on a clean face, where a film that grows is crowded and rough. Energies are electronic, with no zero-point energy unless they say so. The slab is Ru80, with its lowest 40 atoms held, in a cell of 1.35 nm² by 22.5 Å, with a dipole correction. Its k-mesh is 2×2 shifted for structures and 3×3 for energies, which are extrapolated from a Gaussian smearing of 0.2 eV. Each energy had a search for lower electronic states. rev-vdW-DF2's also tested for a magnet, and the other methods have spin only where it found one. Wavenumbers are with the slab held still, so by the reduced mass the stretch of a bond to one of its atoms is too low, by up to about half where that atom is much the lighter. Reactants and products are each at their lowest found, and apart, from runs that aren't among those timed here. Atoms count as bonded within 1.22 times the sum of their covalent radii plus 0.1 Å, and hollows of different stacking aren't told apart.", "search": "The learned potential PET-MAD began 18 scans and 40 guesses with the bonds half made, and refined the lowest, which it also tried at 24 other places. Another learned potential climbed from 32 copies of the lowest tops. DFT tried 3 of the lowest paths, and a lower one may exist. Moves between sites and conformers are taken to be faster than the step. One calculator jumped between all these structures, which is the likely cause of any warning on its trajectory's energy.", "known_errors": ["Against 15 barriers of small molecules on Ru, Rh, Ir and NiAl, derived from measurements (three are those of functionals that match molecular beams, one of them RPBE), the mean absolute error was 0.41 eV (46% of the mean size) in rev-vdW-DF2, 0.50 (55%) in r²SCAN+rVV10, 0.35 (39%) in optB88-vdW and 0.16 (18%) in RPBE. On average rev-vdW-DF2 put the 7 from the gas 0.56 eV (77%) too low, the 5 splittings on the surface 0.29 eV (31%) too low and the 3 recombinations 0.28 eV (22%) too high. In rev-vdW-DF2, 29 differences between them of over 0.2 eV (0.87 on average) were 58% off, and 86% had the right sign. So rev-vdW-DF2 missed our pass mark (0.2 eV and 25%, with differences under 50% off and 85% right in sign). RPBE met it. Trends between faces are barely tested. No measured case had a halogen, a precursor or a large ligand, or was on Mo or a silicide.", "A random 162 steps were searched again on PET-MAD alone, about three times as hard and from another seed. In rev-vdW-DF2 its top was over 0.1 eV lower (about 14% of a typical barrier) in 24, and that much higher in 11. Only 10 of the lower ones were converged saddles that lead to the products, and those were at most 0.5 eV lower.", "As a test of the program alone, VASP made r²SCAN+rVV10 single points on the same structures for 1099 steps of smaller fragments without spin. Its barriers differed from our DFT code's by a mean 0.004 eV (0.6% of their mean size), and by at most 0.03."], "outcome": "The top is a saddle that was converged on DFT's forces, with a negative curvature along its mode. DFT relaxations from its two sides gave the structures before and after it. Those could stop at 0.05 eV/Å, so either may be a shelf and no true minimum.", "top_above_the_reactants_eV": {"rev-vdW-DF2": 1.49, "r²SCAN+rVV10": 1.61, "optB88-vdW": 1.5, "RPBE": 1.71, "range": "0.22 eV, 14% of their mean size (0.12 eV without RPBE)"}, "reaction_energy_eV": {"rev-vdW-DF2": 0.33, "r²SCAN+rVV10": 0.34, "optB88-vdW": 0.39, "RPBE": 0.43, "range": "0.10 eV, 27% of their mean size (0.06 eV without RPBE)", "signs": "agree"}, "rates": {"about": "By transition-state theory, at kT/h over the highest in free energy of the top and the two sides, with no tunnelling, diffusion or count of equivalent paths. Where two fragments meet, a constant is per site, and is to be multiplied by both coverages. The adsorbate's atoms vibrate harmonically on a rigid slab, with imaginary modes and those under 50 cm⁻¹ raised to that, which understates the entropy of what is loosely bound.", "°C": [200, 300, 400], "forward": {"rev-vdW-DF2_zero_point_change_to_the_top_eV": -0.15, "rev-vdW-DF2_prefactor_over_the_top_at_300_°C_per_s": "2.2e+12", "log10_rate_constant_per_s": {"rev-vdW-DF2": [-1.9, 0.6, 2.4], "r²SCAN+rVV10": [-3.2, -0.5, 1.5], "optB88-vdW": [-2.0, 0.5, 2.3], "RPBE": [-4.3, -1.4, 0.7], "range": [2.4, 2.0, 1.7], "range_without_RPBE": [1.3, 1.1, 0.9]}}, "backward": {"rev-vdW-DF2_zero_point_change_to_the_top_eV": -0.11, "rev-vdW-DF2_prefactor_over_the_top_at_300_°C_per_s": "2.2e+12", "log10_rate_constant_per_s": {"rev-vdW-DF2": [1.3, 3.2, 4.5], "r²SCAN+rVV10": [0.1, 2.2, 3.7], "optB88-vdW": [1.7, 3.6, 4.9], "RPBE": [-0.1, 2.1, 3.6], "range": [1.8, 1.5, 1.3], "range_without_RPBE": [1.6, 1.4, 1.2]}}}, "in_rev-vdW-DF2": {"apart": {"NH2*": "N to 2 Ru", "O*": "O to 2 Ru", "NH*": "N to 3 Ru", "OH*": "O to 2 Ru"}, "along_the_path": {"before": {"eV_against_the_top_on_the_structures_mesh": -0.8, "parting_N1–H2_Å": 1.03, "forming_H2–O4_Å": 2.12, "bonded": "N to 2 Ru; O to 2 Ru"}, "top": {"eV_against_the_top_on_the_structures_mesh": 0.0, "parting_N1–H2_Å": 1.46, "forming_H2–O4_Å": 1.13, "bonded": "N to 2 Ru; O to 2 Ru"}, "after": {"eV_against_the_top_on_the_structures_mesh": -0.5, "parting_N1–H2_Å": 3.08, "forming_H2–O4_Å": 0.98, "bonded": "N to 3 Ru; O to 2 Ru"}}, "at_the_top": {"bonds_to_the_slab_Å": {"N1–Ru(s)": [2.06, 2.06], "O4–Ru(s)": [2.02, 2.02]}, "own_bonds_Å": {"N1–H3": 1.03, "H2–O4": 1.13}, "bader_charge_e": -1.16, "bader_charges_e": {"N1": -1.06, "H2": 0.55, "H3": 0.34, "O4": -0.99}, "work_function_eV": {"clean": 4.87, "with_it": 4.86}, "d_band_centre_of_the_bonded_atoms_when_clean_eV": -1.45, "largest_move_of_a_slab_atom_Å": 0.11, "wavenumbers_cm-1": "732i 193 318 332 456 505 703 705 896 1156 1292 3246", "structure_Å": "N1 0.00 0.00 0.71; H2 1.41 0.15 1.07; H3 -0.54 -0.06 1.59; O4 2.52 0.27 1.20; Ru(s) -0.44 1.27 -0.84; Ru(s) -0.16 -1.34 -0.84; Ru(s) 3.23 1.78 0.05; Ru(s) 3.54 -1.04 0.05"}}, "run_times": ["a search for a fragment's poses with the learned potential PET-MAD (83 atoms): 108 s on 16 vCPUs (Intel Xeon).", "a search for a step's saddles with the learned potential PET-MAD (84 atoms): 906 s on 16 vCPUs (AMD EPYC).", "rev-vdW-DF2 search for a saddle and its ends in our DFT code, with the learned potential PET-MAD choosing the steps, 2 runs (84 atoms): 372 to 880 s each on 16 vCPUs (AMD EPYC, Intel Xeon).", "rev-vdW-DF2 relaxation of a slab in our DFT code (80 atoms): 45 s on 16 vCPUs (AMD EPYC).", "rev-vdW-DF2 single point on a slab in our DFT code, with a search for lower electronic states, 3 runs (80 to 84 atoms): 29 to 457 s each on 16 vCPUs (AMD EPYC).", "r²SCAN+rVV10 single point on a slab in our DFT code, with a search for lower electronic states, 2 runs (80 to 84 atoms): 156 to 204 s each on 16 vCPUs (AMD EPYC).", "optB88-vdW single point on a slab in our DFT code, with a search for lower electronic states, 2 runs (80 to 84 atoms): 54 to 71 s each on 16 vCPUs (AMD EPYC).", "RPBE single point on a slab in our DFT code, with a search for lower electronic states, 2 runs (80 to 84 atoms): 37 to 52 s each on 16 vCPUs (AMD EPYC).", "searches for saddles and their ends with a learned potential, and not DFT (84 atoms): 31 s on one shared H100.", "rev-vdW-DF2 force constants of an adsorbate by finite differences in our DFT code (84 atoms): 1,160 s on 16 vCPUs (Intel Xeon)."]}